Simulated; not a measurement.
{"formula": "Li4GaF7", "space_group": "F-43m", "property": "orbital make-up of the electronic states", "method": {"name": "r²SCAN, with Löwdin's projections of the states", "program": "our DFT code", "known_error": "In our tests on 61 crystals, our DFT code and VASP agreed within 0.05 eV on a centre and 1 point on a share nine times in ten, but another choice of orbitals often changes a share by 10 to 60% of itself, and typically moves a centre by 0.1 eV, or by 0.3 for an early metal's d and 0.7 for a metal's p."}, "notes": ["Our DFT code projects the states on free atoms' orbitals, made orthogonal by Löwdin's method, and our own script averages over energy, so counts and shares are approximate.", "A shell's centre is the mean energy of the middle 80% of its filled states, over all its element's atoms, and its marks are the means around their 10% and 90% points. Its count includes its share of the bonds, so a formally empty shell has one too.", "What a shell has below the lowest energy that is counted, as in the 2s bands of N, O and F, is left out, so its count can be short.", "Energies are from the valence-band top, and states are counted down to −12 eV, or −17 for Ga 4s. A shell may have gaps between its marks, so its centre is a mean and needn't be a level. Weight in a distant band can pull a mark far out, and the centre too.", "The shares of the highest filled and the lowest empty state are means over any states that are degenerate with them. Those within 0.3 eV can differ, since a flatter band nearby can outweigh that state.", "The remaining notes are on the crystal's structure and ground state.", "The gap of a halide in r²SCAN is typically 25 to 35% too narrow, by our tests."], "caution": "Some of these results are doubtful; see the notes after them.", "structure": {"cell": {"a": 8.203}, "sites": [["Li", "16e", 0.3739, 0.3739, 0.3739], ["Ga", "4a", 0, 0, 0], ["F", "4c", 0.25, 0.25, 0.25], ["F", "24f", 0.2331, 0, 0]], "relaxed_in": "r²SCAN", "starting_structure": "a calculated one, made by putting other elements into a structure from the Materials Project or the Crystallography Open Database and relaxing it with the learned potential PET-OMat"}, "values": {"filled_shells": {"Ga 4s": {"electrons_per_atom": 0.4, "centre_eV": -4.47, "lower_mark_eV": -4.6, "upper_mark_eV": -4.4}, "Ga 4p": {"electrons_per_atom": 0.6, "centre_eV": -2.63, "lower_mark_eV": -2.9, "upper_mark_eV": -1.8}, "F 2p": {"electrons_per_atom": 5.7, "centre_eV": -1.12, "lower_mark_eV": -2.9, "upper_mark_eV": -0.2}}, "shares_within_0.3_eV_of_the_valence_band_top_percent": {"F 2p": 100}, "shares_within_0.3_eV_of_the_conduction_band_bottom_percent": {"Ga 4s": 23, "F 2p": 7, "the rest": 69}, "shares_of_the_highest_filled_state_percent": {"F 2p": 100}, "shares_of_the_lowest_empty_state_percent": {"Ga 4s": 22, "F 2p": 6, "the rest": 72}}, "ground_state": {"method": "r²SCAN", "program": "our DFT code", "energy_above_hull_meV_per_atom": 39, "magnetic_order": "none"}, "notes_on_the_results": {"notes": ["The rest of the states lies in shells that aren't named, such as most elements' outer s, or in no orbital, as between the atoms. At the conduction-band bottom it is so large that the named shells are a poor description. Most metals' empty p shells aren't projected on, so their neighbours' counts and shares take in part of that weight."]}, "run_times": {"this_property": ["Our DFT code, r²SCAN single point with density of states (12 atoms, 6×6×6 k-mesh, 12×12×12 k-mesh for the density of states): 7 s on 16 vCPUs (Intel Xeon)."]}}